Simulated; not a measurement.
{"formula": "MgAs2O4", "space_group": "P4_2/mbc", "property": "spin–orbit splittings at the band edges", "method": {"name": "r²SCAN with spin–orbit coupling", "program": "dft", "known_error": "In our tests on 11 semiconductors with no atom heavier than tellurium, r²SCAN's split-off energies were typically 5% under the measured ones (in Carrier and Wei, arXiv:cond-mat/0403409), while its gaps are usually too narrow, and its spin splittings have had only one test against measurement (Sakano et al., arXiv:1205.3005)."}, "notes": ["The bands, and so the gap, were made self-consistent with spin–orbit coupling, with no atom moved.", "The crystal has an inversion, which with time reversal keeps every level twofold, so no band's spins are split.", "The remaining notes are on the crystal's structure and ground state.", "The gap in r²SCAN is typically 20 to 30% too narrow, by our tests."], "caution": "The crystal's structure or ground state is in some doubt; see the notes after the results.", "structure": {"cell": {"a": 8.304, "c": 5.684}, "sites": [["Mg", "4d", 0, 0.5, 0.25], ["As", "8h", 0.1709, 0.187, 0], ["O", "8g", 0.1838, 0.6838, 0.25], ["O", "8h", 0.1313, 0.3907, 0]], "relaxed_in": "r²SCAN", "starting_structure": "a calculated one from the Alexandria database"}, "values": {"r²SCAN_gap_without_the_coupling_eV": 3.36, "r²SCAN_gap_with_the_coupling_eV": 3.35, "valence_top_at": "Γ", "conduction_bottom_at": "Γ", "valence_spin_splitting_meV": 0, "valence_spin_splitting_coefficient_α_eV_Å": 0, "conduction_spin_splitting_meV": 0, "conduction_spin_splitting_coefficient_α_eV_Å": 0}, "ground_state": {"method": "r²SCAN", "program": "dft", "energy_above_hull_meV_per_atom": 0, "magnetic_order": "none"}, "notes_on_the_results": {"notes": ["Without the coupling, neither edge is a threefold level that lies clear of the other bands, so no split-off energy is given.", "The remaining notes are on the crystal's structure and ground state.", "Learned potentials relaxed some other structures of this formula and put them higher, and DFT didn't calculate them, so one may still be lower."]}, "run_times": {"this_property": ["r²SCAN+SOC single point with band energies (28 atoms, 24 k-points, with a search for the band edges over many further k-points): 24 s on 16 vCPUs (AMD EPYC)."]}}